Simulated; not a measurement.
{"material": "amorphous SiO₂/largely crystalline HfO₂ with an oxide layer of 75% Ga and 25% Y", "family": "dipole layers between amorphous silica and largely crystalline hafnia", "design": {"dopant": "Ga", "codopant": "Y", "share": 25}, "added_cations_1e14_per_cm2": {"Ga": 5.44, "Y": 1.81}, "method": "Learned potentials made this structure. NEP89 quenched the two films, and PET-MAD relaxed them, and then, with every mass set to 25 u, melted the middle of the stack at 5000 K, held it at 3200 K for 4.5 ps, cooled it to 1400 K in 9 ps and then to 100 K, and relaxed it. r²SCAN at 500 eV (PAW, Γ point, dipole correction) then relaxed it for up to 12 steps, towards 0.12 eV/Å. Atoms tagged 0 stayed where the potentials put them, and those tagged 2 moved as one body. The undoped stacks' and crystalline oxides' values were calculated beforehand in the DFT code, with the same PAW files. A threshold shift is the vacuum step of a blank, which is the same stack with a layer of HfO₂, less this stack's.", "check_against_measurements": "This method missed its check: for six elements, differences between mean shifts were 0.32 V off, where 0.25 was allowed and predicting no change gives 0.44. That supports a large change's direction, and not its size. The other quantities are unchecked. No measured shift was compared for Ga. Measured with Y alone, in other stacks: −0.14 V for 0.1 nm of its oxide, and −0.22 V for 0.7 nm (Zheng et al., IEEE Transactions on Electron Devices, 2022).", "limits": "There is no silicon channel, gate metal or fixed charge, and the layer was put at the interface by hand. The potentials have no explicit long-range electrostatics. PET-MAD's energies favour large dipoles more than r²SCAN's do, so it probably exaggerates differences between layers. The slab's free faces can set its gap. The melt's height is fixed by an assumed volume for each oxide, which the added thickness mostly repeats.", "note": "This is one small glass. Its step scatters from glass to glass by 0.6 to 1.2 V, depending on the layer, so only the mean of many is a prediction. A state's shares are as the DFT code divides it among the atoms, and another division would give other shares.", "zero_of_the_shifts": "The blank only adds HfO₂ to HfO₂, which should shift nothing, yet its vacuum step lies 0.26 ± 0.05 V from that of the stack with no layer, for an unknown cause. So the zero of these shifts is unsure by about that much, and those from the blank were mostly more negative than the measured ones. This layer's mean shift is negative from the blank and positive from the stack with no layer, so the calculation doesn't show which way it moves a threshold.", "threshold_shift_of_all_cells_V": {"mean": -0.03, "standard_error": 0.063, "cells": 128, "mean_from_the_stack_with_no_layer": 0.234}, "r2SCAN": {"vacuum_step_hafnia_less_silica_eV": -1.628, "slab_gap_eV": 4.305, "highest_filled_state_shares": {"O": 0.94, "Si": 0.0, "Hf": 0.05, "Y": 0.0, "Ga": 0.0}, "lowest_empty_state_shares": {"O": 0.53, "Si": 0.02, "Hf": 0.32, "Y": 0.01, "Ga": 0.12}, "threshold_shift_V": -0.067, "largest_force_left_eV_per_angstrom": 2.551, "dopants": {"Ga": {"effective_coordination_number": 4.14, "oxygen_bond_angstrom": 1.858, "share_of_its_oxygens_on_Si": 0.48, "share_of_its_oxygens_on_Hf": 0.52}, "Y": {"effective_coordination_number": 4.55, "oxygen_bond_angstrom": 2.204, "share_of_its_oxygens_on_Si": 0.45, "share_of_its_oxygens_on_Hf": 0.64}}, "Si_O_Si_bridges": 40, "oxygens_on_one_Si": 16, "O_O_bonds": 0}, "structure_from_the_learned_potentials": {"cell_angstrom": [10.5, 10.5, 29.0], "elements": "O O O O O Si Si O O O O O O O Si O O Si O O O Si Si Si Si O O Si O O O Si O Si O O O O O O O Si O O O Si O Si O O Si Si O O Si O Si O O Si Si O O O Si O Si O O Si O Si O O O O Hf Hf O Hf Hf O O O O O O O O Hf O O Hf Hf O Hf O Hf Hf O O O Hf O Hf Hf O Hf O Hf O O O O Hf O Hf Hf O Hf O Hf O Hf O O O O O O O O O O O O O O O Hf Hf Hf O O O O O Y O Y Ga O O O Ga Ga O O O O Ga Ga O Ga", "tags": "00010000110000011110000101110100111110010010011010111110110100111001111021121221221111122221212221111121122211212212122211121112221211222121211211111111111111111111", "positions_angstrom": [[8.595, 2.858, 5.372], [7.49, 2.323, 7.682], [4.572, 2.184, 7.966], [9.205, 3.244, 15.723], [8.938, 7.068, 8.623], [7.246, 3.088, 6.273], [4.482, 1.883, 6.377], [7.182, 4.684, 6.555], [7.129, 3.974, 11.461], [3.082, 1.235, 9.642], [0.291, 10.341, 8.036], [3.583, 8.041, 5.92], [9.866, 8.601, 6.33], [5.073, 6.066, 6.484], [10.054, 2.414, 5.974], [0.783, 6.234, 12.728], [0.682, 3.699, 11.899], [4.007, 2.604, 9.421], [0.575, 1.065, 11.233], [5.875, 2.416, 5.693], [7.478, 7.368, 6.522], [3.532, 6.531, 6.524], [8.811, 2.454, 8.604], [5.089, 9.306, 11.772], [6.568, 6.095, 7.058], [8.598, 4.17, 9.083], [2.112, 9.494, 10.5], [3.186, 1.704, 16.198], [2.935, 6.519, 8.044], [3.468, 4.143, 9.679], [10.207, 0.818, 5.636], [3.209, 9.513, 6.507], [2.938, 0.314, 15.508], [0.808, 6.471, 14.339], [1.838, 7.626, 14.82], [3.577, 3.032, 15.207], [8.966, 1.175, 9.53], [2.65, 5.409, 5.71], [6.499, 6.269, 8.679], [5.242, 2.461, 10.436], [4.184, 0.282, 6.132], [2.167, 3.931, 6.251], [1.518, 5.691, 10.286], [8.343, 9.506, 8.149], [10.048, 2.59, 7.584], [7.697, 5.278, 12.226], [5.364, 3.012, 13.07], [9.527, 10.202, 9.046], [8.329, 6.054, 10.926], [0.786, 3.398, 5.548], [0.942, 2.117, 12.38], [0.746, 9.93, 11.296], [9.984, 9.418, 10.38], [4.704, 9.65, 10.246], [1.575, 5.094, 11.841], [2.064, 4.099, 7.886], [3.259, 10.106, 9.555], [4.34, 8.139, 12.532], [1.741, 9.798, 5.912], [8.106, 5.777, 9.327], [8.673, 8.107, 7.354], [3.147, 9.31, 8.11], [2.974, 4.76, 12.552], [6.674, 9.24, 12.377], [6.535, 0.321, 13.02], [3.262, 2.797, 5.846], [2.335, 5.307, 8.956], [6.644, 6.245, 12.935], [7.066, 1.385, 11.933], [6.163, 2.728, 11.713], [9.9, 6.727, 15.083], [0.245, 10.005, 6.446], [3.727, 2.752, 23.562], [7.469, 2.849, 19.633], [2.299, 2.817, 19.608], [1.285, 2.751, 23.622], [8.525, 1.072, 19.448], [2.434, 4.501, 23.196], [8.935, 8.0, 21.608], [0.512, 9.755, 17.96], [10.346, 6.25, 22.098], [8.975, 9.756, 23.558], [4.775, 4.437, 17.951], [2.272, 6.328, 19.715], [6.301, 6.053, 15.596], [4.429, 9.739, 19.856], [2.041, 0.32, 18.544], [8.975, 2.755, 23.56], [6.533, 2.753, 23.615], [2.434, 1.0, 23.196], [6.214, 1.003, 21.797], [10.082, 6.346, 20.005], [7.68, 4.502, 23.189], [3.494, 4.543, 19.51], [1.285, 9.749, 23.621], [10.348, 2.752, 22.092], [8.937, 1.009, 21.604], [0.713, 2.877, 18.376], [3.599, 1.076, 19.463], [7.624, 9.757, 19.578], [4.847, 2.732, 19.878], [7.371, 1.19, 17.716], [2.434, 7.999, 23.198], [1.919, 8.063, 17.736], [0.741, 6.316, 18.405], [5.096, 6.253, 22.088], [6.21, 4.503, 21.798], [7.681, 8.002, 23.19], [7.536, 6.376, 19.515], [6.14, 2.795, 17.977], [3.687, 1.003, 21.61], [10.017, 9.812, 16.143], [6.534, 6.253, 23.613], [3.727, 9.755, 23.567], [8.559, 8.049, 19.583], [3.686, 8.007, 21.611], [3.702, 7.828, 19.469], [7.684, 1.003, 23.187], [0.962, 1.002, 21.806], [10.35, 9.75, 22.091], [7.556, 8.398, 15.224], [8.503, 4.644, 19.476], [4.244, 1.671, 17.496], [5.096, 2.752, 22.089], [1.054, 4.845, 14.852], [6.382, 2.936, 15.91], [2.011, 4.716, 17.848], [0.96, 4.503, 21.81], [1.287, 6.25, 23.628], [3.73, 6.253, 23.564], [10.226, 9.596, 19.807], [6.535, 9.753, 23.616], [4.767, 6.235, 20.018], [4.518, 7.486, 17.676], [8.932, 4.509, 21.605], [3.683, 4.507, 21.608], [8.975, 6.252, 23.569], [10.014, 2.718, 20.004], [0.962, 7.997, 21.809], [6.074, 7.672, 14.204], [5.096, 9.754, 22.092], [7.534, 4.396, 15.64], [8.582, 4.687, 13.541], [6.212, 8.004, 21.799], [4.85, 0.17, 12.774], [10.077, 4.598, 18.144], [9.696, 7.796, 17.795], [2.876, 9.527, 13.776], [10.007, 1.17, 17.96], [8.59, 1.085, 15.884], [5.084, 5.897, 16.926], [3.507, 5.816, 15.892], [2.474, 1.863, 12.824], [1.768, 2.446, 16.658], [3.154, 7.645, 16.223], [2.451, 4.32, 16.037], [0.938, 9.456, 12.793], [7.454, 4.442, 17.644], [4.426, 8.391, 15.122], [10.43, 2.039, 13.659], [3.618, 3.208, 13.292], [9.199, 8.19, 15.881], [7.151, 0.508, 14.438], [10.088, 3.738, 14.178]]}, "structure_after_r2SCAN": {"cell_angstrom": [10.5, 10.5, 29.0], "elements": "O O O O O Si Si O O O O O O O Si O O Si O O O Si Si Si Si O O Si O O O Si O Si O O O O O O O Si O O O Si O Si O O Si Si O O Si O Si O O Si Si O O O Si O Si O O Si O Si O O O O Hf Hf O Hf Hf O O O O O O O O Hf O O Hf Hf O Hf O Hf Hf O O O Hf O Hf Hf O Hf O Hf O O O O Hf O Hf Hf O Hf O Hf O Hf O O O O O O O O O O O O O O O Hf Hf Hf O O O O O Y O Y Ga O O O Ga Ga O O O O Ga Ga O Ga", "tags": "00010000110000011110000101110100111110010010011010111110110100111001111021121221221111122221212221111121122211212212122211121112221211222121211211111111111111111111", "positions_angstrom": [[8.595, 2.858, 5.372], [7.49, 2.323, 7.682], [4.572, 2.184, 7.966], [8.319, 2.882, 15.329], [8.938, 7.068, 8.623], [7.246, 3.088, 6.273], [4.482, 1.883, 6.377], [7.182, 4.684, 6.555], [6.613, 4.341, 11.268], [2.916, 1.322, 9.548], [0.291, 10.341, 8.036], [3.583, 8.041, 5.92], [9.866, 8.601, 6.33], [5.073, 6.066, 6.484], [10.054, 2.414, 5.974], [0.287, 6.066, 12.59], [0.687, 3.629, 11.438], [3.912, 2.638, 9.388], [0.398, 1.015, 11.234], [5.875, 2.416, 5.693], [7.478, 7.368, 6.522], [3.532, 6.531, 6.524], [8.811, 2.454, 8.604], [5.255, 9.531, 11.504], [6.568, 6.095, 7.058], [8.584, 4.157, 9.105], [2.105, 9.595, 10.552], [2.461, 1.654, 15.931], [2.935, 6.519, 8.044], [3.443, 4.191, 9.697], [10.207, 0.818, 5.636], [3.209, 9.513, 6.507], [2.397, 0.283, 15.192], [0.036, 6.425, 14.146], [0.911, 7.523, 14.896], [2.957, 3.017, 15.059], [8.954, 1.167, 9.525], [2.65, 5.409, 5.71], [6.499, 6.269, 8.679], [5.04, 2.446, 10.505], [4.184, 0.282, 6.132], [2.167, 3.931, 6.251], [1.457, 5.783, 10.216], [8.343, 9.506, 8.149], [10.048, 2.59, 7.584], [7.451, 5.417, 12.081], [5.177, 3.384, 13.112], [9.527, 10.202, 9.046], [8.285, 6.075, 10.88], [0.786, 3.398, 5.548], [0.899, 2.196, 12.196], [0.652, 9.906, 11.27], [9.958, 9.337, 10.334], [4.635, 9.84, 10.089], [1.314, 5.114, 11.732], [2.064, 4.099, 7.886], [3.165, 10.197, 9.492], [4.569, 8.382, 12.354], [1.741, 9.798, 5.912], [8.092, 5.776, 9.293], [8.673, 8.107, 7.354], [3.147, 9.31, 8.11], [2.669, 4.909, 12.61], [6.852, 9.682, 11.434], [6.806, 0.422, 12.527], [3.262, 2.797, 5.846], [2.335, 5.307, 8.956], [6.572, 6.493, 12.814], [7.094, 1.927, 11.941], [5.943, 3.024, 11.677], [9.014, 6.782, 14.466], [0.245, 10.005, 6.446], [2.814, 2.558, 23.281], [6.626, 2.652, 19.365], [1.462, 2.671, 19.419], [0.373, 2.558, 23.342], [7.65, 0.841, 19.204], [1.522, 4.307, 22.916], [8.022, 7.807, 21.327], [-0.266, 9.557, 17.716], [9.434, 6.056, 21.817], [8.063, 9.562, 23.278], [3.992, 4.246, 17.694], [1.434, 6.142, 19.47], [5.493, 5.683, 15.263], [3.475, 9.573, 19.56], [1.07, 0.409, 18.257], [8.062, 2.561, 23.28], [5.621, 2.559, 23.335], [1.521, 0.807, 22.915], [5.302, 0.809, 21.516], [9.241, 6.121, 19.704], [6.768, 4.308, 22.909], [2.677, 4.379, 19.231], [0.373, 9.555, 23.34], [9.436, 2.559, 21.811], [8.025, 0.815, 21.324], [-0.055, 2.565, 18.141], [2.725, 0.947, 19.206], [6.795, 9.487, 19.366], [4.006, 2.522, 19.614], [6.437, 0.86, 17.591], [1.521, 7.806, 22.917], [1.225, 8.003, 17.685], [-0.076, 6.089, 18.133], [4.184, 6.059, 21.807], [5.298, 4.309, 21.518], [6.769, 7.808, 22.909], [6.735, 6.137, 19.092], [5.335, 2.562, 17.716], [2.774, 0.809, 21.33], [9.252, 9.63, 15.952], [5.622, 6.06, 23.333], [2.815, 9.561, 23.287], [7.755, 7.809, 19.256], [2.773, 7.813, 21.33], [2.827, 7.66, 19.166], [6.771, 0.809, 22.907], [0.05, 0.808, 21.526], [9.437, 9.556, 21.811], [6.717, 8.304, 15.303], [7.691, 4.395, 19.111], [3.405, 1.544, 17.277], [4.184, 2.559, 21.808], [0.177, 4.878, 14.84], [5.665, 2.385, 15.624], [1.26, 4.525, 17.634], [0.048, 4.31, 21.53], [0.375, 6.056, 23.348], [2.817, 6.059, 23.284], [9.406, 9.37, 19.529], [5.622, 9.56, 23.335], [3.908, 6.064, 19.726], [3.779, 7.33, 17.39], [8.019, 4.315, 21.325], [2.771, 4.313, 21.327], [8.063, 6.058, 23.289], [9.161, 2.536, 19.711], [0.05, 7.803, 21.528], [5.468, 7.448, 14.083], [4.183, 9.56, 21.812], [6.613, 3.933, 15.158], [8.074, 4.517, 13.303], [5.3, 7.81, 21.518], [5.113, 0.34, 12.609], [9.3, 4.356, 17.823], [8.969, 7.548, 17.458], [2.862, 9.759, 13.404], [9.114, 0.973, 17.71], [7.757, 0.808, 15.786], [4.341, 5.704, 16.695], [2.75, 5.698, 15.674], [2.48, 1.87, 12.526], [1.015, 2.356, 16.314], [2.408, 7.54, 15.964], [1.664, 4.233, 15.823], [0.862, 9.406, 12.749], [6.607, 4.095, 17.228], [3.657, 8.228, 14.78], [10.562, 2.256, 13.564], [3.339, 3.339, 13.266], [8.458, 8.032, 15.57], [7.598, 0.173, 13.852], [9.463, 3.593, 14.098]]}, "run_times": ["melt and quench of 2 cells with the learned potential PET-MAD, 64 runs (164 atoms): 2,656 to 9,174 s each on 4 vCPUs (AMD EPYC, Intel Xeon).", "r²SCAN relaxation, 128 runs (164 atoms): 116 to 869 s each on 16 vCPUs (AMD EPYC, Intel Xeon).", "HSE06 single point, 4 runs (164 atoms): 796 to 1,583 s each on 16 vCPUs (Intel Xeon)."]}